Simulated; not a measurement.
{"formula": "Rb2Te", "space_group": "Fm-3m", "property": "infrared spectrum", "method": {"name": "r²SCAN+rVV10, from the harmonic vibrations at Γ and the Born charges, with the response to a field in r²SCAN", "program": "dft", "known_error": "In our tests of r²SCAN on 200 measured infrared and Raman lines of 41 crystals, half of the frequencies were within 1.6% and nine in ten within 7%, soft ones worst, but no intensity was compared with a measurement."}, "notes": ["By symmetry, the optical modes are T2g, seen in Raman spectra alone; and T1u, seen in infrared spectra alone.", "Only a few kinds of bond are examined in naming a mode's motion, so it may also stretch others.", "The lines are at their harmonic, transverse frequencies. Stability away from Γ wasn't calculated. Intensities are areas, averaged over directions and for a mole of the formula as it's written. A relative one has the largest as 100, and is null where symmetry forbids the line. Only the main shares of the kinetic energy are given.", "The values leave out spin–orbit coupling.", "The remaining notes are on the crystal's structure and ground state.", "A real form can lie above another if it is made at high pressure or temperature. DFT can also misrank two forms, as r²SCAN puts rutile above anatase, and hcp Co above bcc.", "The gap in r²SCAN+rVV10 is typically 20 to 30% too narrow, by our tests.", "With spin–orbit coupling a gap in r²SCAN+rVV10 is usually too narrow, so it needn't be nearer the real one than the gap without."], "caution": "The crystal's structure or ground state is in some doubt; see the notes after the results.", "values": {"infrared_active_lines": 1, "strongest_line_cm-1": 88, "its_intensity_km_per_mol": 148, "total_intensity_km_per_mol": 148, "highest_polar_longitudinal_frequency_cm-1": 113, "lines": [{"frequency_cm-1": 74, "symmetry": "T2g", "relative_intensity": null, "raman_active": true, "kinetic_energy": "Rb 100%"}, {"frequency_cm-1": 88, "symmetry": "T1u", "relative_intensity": 100, "raman_active": false, "kinetic_energy": "Te 57%, Rb 43%", "motion": "stretches Rb–Te"}]}, "structure": {"cell": {"a": 8.476}, "sites": [["Rb", "8c", 0.25, 0.25, 0.25], ["Te", "4a", 0, 0, 0]], "relaxed_in": "r²SCAN+rVV10", "starting_structure": "a calculated one from the Materials Project"}, "ground_state": {"method": "r²SCAN+rVV10", "program": "dft", "energy_above_hull_meV_per_atom": 8, "magnetic_order": "none"}, "notes_on_the_results": {"notes": ["The Born charges, as means over directions and each element's atoms, are 0.96 for Rb and −1.92 for Te. A flat surface's strongest phonon polariton, at which the permittivity is −1, lies at 108 cm⁻¹.", "The remaining notes are on the crystal's structure and ground state.", "The crystal lies 8 meV per atom above another structure of this formula, one from the Materials Project in space group Pnma."]}, "run_times": {"this_property": ["r²SCAN+rVV10 finite-difference Γ-point phonons with their ground state (3 atoms, 5×5×5 k-mesh): 16 s on 4 vCPUs (AMD EPYC).", "r²SCAN DFPT permittivity and Born charges with their ground state (3 atoms, 5×5×5 k-mesh, further k-points of its own for the field's response): 11 s on 4 vCPUs (AMD EPYC).", "Together these used 1.8 vCPU-minutes."]}}